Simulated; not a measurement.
{"property": "XPS core-level shifts at a defect", "host": "SiGe, ordered as zinc blende (the real alloy is random)", "formula": "SiGe", "space_group": "F-43m", "defect": "Zr on a site of Si", "symbol": "Zr_Si(0)", "charge": 0, "series": ["Core-level shifts of the host's atoms around a guest on a site of Si in SiGe, ordered as zinc blende (the real alloy is random)"], "method": "Every value is calculated by DFT, and not measured, in the plane-wave PAW program VASP 6.6.1. The cell has 216 sites, on a lattice from r²SCAN in our DFT code, with one mean-value k-point, a cutoff of 410 eV, a finer grid for the density than usual and the PAW files Ge_GW, Si_GW and Zr_sv. The Ge that gets a hole has Ge_d_GW instead, whose d shell is in the valence, both with the hole and without, but not in the relaxation or the table of atoms. The start is the lowest state of this charge in an earlier search of many sites, shapes and spins, in r²SCAN and HSE06. Its relaxation is in the meta-GGA r²SCAN, as a closed shell. That state's bonds, charges and core levels are used to choose at most three atoms, within 5.5 Å of the defect. On that structure, r²SCAN, the screened hybrid HSE06 and the GGA PBEsol give each one's binding energy as the difference of two total energies (ΔSCF), without and with a whole core hole. Its electron leaves the cell, the valence electrons relax, and the atoms and the other core electrons are held. The hole has no spin, and there is no spin–orbit coupling. Such an energy holds a constant of the PAW file, so only its shift is given, from a reference in the same supercell. Our own code aligns each cell with the perfect one by its far atoms' core levels, and takes out the potential of a charged defect's images, as Kumagai and Oba's point charges (Phys. Rev. B 89, 195205) in the crystal's calculated static permittivity. Bader charges are from critic2, with the smooth valence density summed in the whole density's basins, so they can differ from all-electron ones. The warm-ups start from neutral atoms' density, which in a charged cell draws a harmless warning from VASP's mixer (BRMIX).", "definitions": "A positive shift is to a higher binding energy. It's that between two peaks of one sample, with one Fermi level, in the limit of few defects. A defect that moves the Fermi level also moves all the peaks together, which isn't counted. A charged defect's own potential is counted, with no screening by free carriers or by a nearby defect of the other sign. The initial-state part is from the Kohn–Sham core level in the ground state, and the screening part is the rest, which is negative where the electrons screen the hole better than at the reference. The final state is the one that an SCF with a closed shell reached, and there are no satellites, widths or intensities. Few atoms lie beside a dilute defect, so a shift doesn't show that its peak could be seen. A small v is a vacancy.", "lab_check": "This method missed its lab check, whose mark was a mean miss of 25%. On 36 shifts of a host's atom with one or two known bonds changed, r²SCAN's mean miss was 0.63 eV, or 56% of the measured shifts' mean size (59% in HSE06 and 52% in PBEsol). Of the 34 that were measured at 0.3 eV or more, it gave 33 the right sign and 1 almost no shift, but it gave the smaller shift of Si–H in silicon the wrong sign. All are lines of O, C, Si, Ge or As, so no metal's line was checked, and none was measured at a lone defect in a bulk crystal. They are of the same bond at a surface, at an interface or in a film, where its strain, screening and charge differ. Our shift was too large in 13 of the 14 where our defect was charged (mostly O–H), and too small in 15 of the 22 where it was neutral. On 6 shifts between two forms of a guest, mostly in heavily doped or implanted samples, r²SCAN's mean miss was 2.55 eV (89%), with every sign right. Most of that miss is from two shifts in SiO₂ between forms of opposite charge, which it made about 2.5 times too large.", "known_error": "In our tests in r²SCAN, a cell about twice as large moved 35 shifts at 16 charged defects by a mean 0.02 eV (1.5% of their mean size) and at most 0.08, and 12 shifts at 6 neutral ones by a mean 0.04 eV (6%) and at most 0.15, at a deep defect in silicon. A cutoff of 600 eV with harder PAW files for the light elements moved 20 shifts by a mean 0.01 eV (0.7%). Like atoms' core levels in the perfect cells differ by up to 0.04 eV, and mostly by under 0.01, so a shift of under 0.1 eV means little. Searching 47 defects again, with three times the random moves, found a state that was over 0.1 eV lower at 5 of their 154 stable charges (3%), all in oxides.", "notes": ["Zr's own line isn't given, as this defect is the reference for Zr's other forms in this crystal.", "With one k-point, atoms that should be alike beside a deep defect in silicon can differ in their places and shifts, and the most shifted of them is the one given. This host's narrow gap probably gives it the same error."], "lines": [{"line": "Ge 2p", "atom": "Ge3", "which": "the Ge whose bonds the defect changes most, or one of several such, which is on or near a site of its own, 2.6 Å from the nearest part of the defect", "neighbours_in_r²SCAN": "3 Si at 2.35 to 2.46 Å and 1 Zr at 2.56 Å", "against": "the line of Ge in the perfect crystal", "shift_eV": {"r²SCAN": -0.51, "HSE06": -0.51, "PBEsol": -0.47}, "agreement_between_methods": "The three methods agree on the sign. They span 0.04 eV, or 8% of their mean size.", "parts_in_r²SCAN_eV": {"initial_state": -0.37, "screening": -0.14}, "alignment_and_images_included_in_r²SCAN_eV": 0.02, "reference_sites_in_r²SCAN": [{"neighbours": "4 Si at 2.40 Å", "Bader_charge_e": -0.35}]}, {"line": "Ge 2p", "atom": "Ge9", "which": "of the Ge at and around the defect, the one with the largest positive initial-state shift, which is on or near a site of its own, 3.8 Å from the nearest part of the defect", "neighbours_in_r²SCAN": "4 Si at 2.40 to 2.42 Å", "against": "the line of Ge in the perfect crystal", "shift_eV": {"r²SCAN": 0.1, "HSE06": 0.11, "PBEsol": 0.08}, "agreement_between_methods": "The three methods don't settle the sign, as at least one is within 0.1 eV of zero. They span 0.03 eV.", "parts_in_r²SCAN_eV": {"initial_state": 0.13, "screening": -0.03}, "alignment_and_images_included_in_r²SCAN_eV": 0.02, "reference_sites_in_r²SCAN": [{"neighbours": "4 Si at 2.40 Å", "Bader_charge_e": -0.35}]}], "structure_in_r²SCAN": {"shape": "One Zr lies 0.93 Å from a 4-fold site of Si, with 4 Ge at 2.56 to 2.89 Å and 3 Si at 3.19 Å.", "largest_force_eV_per_Å": 0.02, "triplet_above_the_closed_shell_at_this_structure_and_k_point_eV": 1.06, "primitive_cell_Å": ["2.7734 -2.7734 0.0000", "-2.7734 0.0000 -2.7734", "2.7734 2.7734 0.0000"], "supercell_matrix": [[3, 6, 3], [3, 0, 3], [3, 0, -3]], "nearest_image_Å": 16.6}, "run_times": ["r²SCAN relaxation in VASP, with core levels and a triplet's single point (216 atoms): 1,509 s on 16 vCPUs (AMD EPYC).", "r²SCAN relaxation of the perfect cell in VASP, with core levels (216 atoms): 697 s on 16 vCPUs (AMD EPYC).", "r²SCAN single point in VASP, and its Bader charges in critic2, 2 runs (216 atoms): 750 to 859 s each on 16 vCPUs (AMD EPYC, Intel Xeon).", "r²SCAN single points without a core hole and with each, in VASP, from a semilocal warm-up, 3 runs (216 atoms): 722 to 1,123 s each on 16 vCPUs (AMD EPYC, Intel Xeon).", "HSE06 single point without a core hole, in VASP, from a semilocal warm-up, 4 runs (216 atoms): 1,631 to 2,484 s each on 16 vCPUs (AMD EPYC, Intel Xeon).", "HSE06 single point with a core hole, in VASP, from a semilocal warm-up, 3 runs (216 atoms): 1,538 to 2,242 s each on 16 vCPUs (AMD EPYC).", "PBEsol single points without a core hole and with each, in VASP, from a semilocal warm-up, 3 runs (216 atoms): 280 to 589 s each on 16 vCPUs (AMD EPYC, Intel Xeon).", "PBEsol single point without a core hole, in VASP, from a semilocal warm-up (216 atoms): 227 s on 16 vCPUs (Intel Xeon)."]}